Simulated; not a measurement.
{"formula": "CdIn2S4", "space_group": "Fd-3m", "property": "the gap and the moments in a hybrid functional", "method": {"name": "a hybrid functional, starting from the crystal as relaxed in r²SCAN", "program": "dft", "settings": {"hybrid": "B3LYP"}, "run_in": "B3LYP", "as_run": ["The DFT code calculated the crystal as relaxed in r²SCAN, with no atom moved, in B3LYP, which has 20% exact exchange at every range, with parameters fitted to molecules."], "in_general": "Bands and any moments are made self-consistent in the hybrid from the ground state's magnetic order, with atoms held and without spin–orbit coupling. The less a crystal screens, the more exact exchange it needs. In our tests against 125 nonmagnetic solids' measured gaps, HSE06 was mostly nearer where PBE0 gave under 5 eV, which averaged 0.5 too wide. PBE0 was nearer above. Beyond 6.5 eV both fell short. The DFT code gives the levels and the moments, and our own scripts find the band edges among them.", "caveats": ["It is calculated as a normal spinel, with all the Cd on the tetrahedral sites. Real samples can be partly inverted."]}, "notes": ["The DFT code calculated the crystal as relaxed in r²SCAN, with no atom moved, in B3LYP, which has 20% exact exchange at every range, with parameters fitted to molecules."], "structure": {"origin_choice": 2, "cell": {"a": 10.918}, "sites": [["Cd", "8a", 0.125, 0.125, 0.125], ["In", "16d", 0.5, 0.5, 0.5], ["S", "32e", 0.2595, 0.2595, 0.2595]], "relaxed_in": "r²SCAN", "starting_structure": "a measured one from the Crystallography Open Database"}, "values": {"band_gap_by_B3LYP_in_eV": 2.41}, "notes_on_the_results": {"notes": ["Band gap (B3LYP): 2.41 eV, indirect, from a point near k = (0.6, 0.6, 0) to Γ. The least direct gap is 2.54 eV, at Γ. r²SCAN's own gap is 1.77 eV, and its least direct gap is 1.89 eV. Here k is in the reciprocal axes of the conventional cell."]}, "run_times": {"this_calculation": ["B3LYP single point with band energies (14 atoms, 3×3×3 k-mesh, bands at 4 k-points): 2.1 min on 16 vCPUs (Intel Xeon)."]}}